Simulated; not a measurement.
{"formula": "AlP", "space_group": "F-43m", "property": "phonon spectrum", "method": {"name": "harmonic phonons by finite displacements in r²SCAN", "program": "The DFT code for the forces and phonopy 4.13 for the interpolation, with our own scripts for the force constants and sums", "known_error": "In our tests of r²SCAN on insulators without moments, the highest optical frequency at Γ, without any longitudinal shift, was typically 1.3% from the measured one (91 crystals) and the entropy at 298 K 1.2% (62), with nine in ten within about 6 and 4%, but one soft polar mode was 30% too low."}, "notes": ["The force constants are from frozen waves at 19 distinct wavevectors, on a superlattice that is at least 21 Å across.", "The LO–TO splitting is from Born charges and ε∞ found by perturbation theory with r²SCAN.", "The optical frequencies at Γ are without the shift of the longitudinal modes.", "The sums over the modes are given whether or not the crystal survives to each temperature, and leave out anharmonicity and thermal expansion.", "An instability between the calculated wavevectors could be missed, as could a weak one to a uniform strain.", "The Debye temperature is that of a Debye spectrum with the same mean frequency, and can lie far from the usual one, which rests on the sound waves.", "The dispersion's lines are in the reciprocal axes of the conventional cell, and run from Γ up to the wave that doubles the primitive cell. A point with * is interpolated, which is least sure for the lowest branches, and can make a real mode imaginary. At ζ = 0 the longitudinal modes have their shift for that direction.", "The remaining notes are on the crystal's structure and ground state.", "The gap in r²SCAN is typically 20 to 30% too narrow, by our tests."], "values": {"has_imaginary_modes": false, "highest_frequency_cm-1": 500, "optical_frequencies_at_gamma_cm-1": [439, 439, 439], "highest_longitudinal_frequency_at_gamma_cm-1": 500, "frequencies_at_zone_boundary_cm-1": {"L": [114, 114, 348, 404, 425, 425], "X": [155, 155, 361, 410, 410, 418]}, "dispersion_cm-1": {"(ζ, 0, 0)": {"ζ = 0": [0, 0, 0, 439, 439, 500], "ζ = 1/4": [76, 76, 115, 432, 432, 495], "ζ = 1/2": [126, 126, 221, 419, 419, 477], "ζ = 3/4": [149, 149, 311, 412, 412, 447], "ζ = 1": [155, 155, 361, 410, 410, 418]}, "(ζ, ζ, 0)": {"ζ = 0": [0, 0, 0, 439, 439, 500], "ζ = 1/4": [78, 109, 166, 428, 432, 481], "ζ = 1/2": [132, 189, 273, 405, 418, 443], "ζ = 3/4": [153, 209, 336, 376, 411, 431], "ζ = 1": [155, 155, 361, 410, 410, 418]}, "(ζ, ζ, ζ)": {"ζ = 0": [0, 0, 0, 439, 439, 500], "ζ = 1/8*": [54, 54, 115, 436, 436, 492], "ζ = 1/4": [91, 91, 217, 429, 429, 470], "ζ = 3/8*": [110, 110, 300, 426, 426, 434], "ζ = 1/2": [114, 114, 348, 404, 425, 425]}}, "density_of_states": {"bin_width_cm-1": 40, "percent_of_modes": [0, 1, 5, 15, 11, 4, 3, 7, 4, 7, 37, 6, 1]}, "mean_frequency_cm-1": 308, "mean_frequency_by_element_cm-1": {"Al": 311, "P": 306}, "debye_temperature_of_the_mean_frequency_K": 592, "widest_gap_cm-1": 0, "zero_point_energy_meV_per_atom": 57.4, "vibrational_free_energy_meV_per_atom": {"50 K": 57, "100 K": 56, "200 K": 47, "298 K": 30, "600 K": -60, "1000 K": -236}, "vibrational_entropy_J_per_K_mol_atoms": {"50 K": 0.9, "100 K": 4.3, "200 K": 12.8, "298 K": 20.3, "600 K": 35.9, "1000 K": 48.2}, "isochoric_heat_capacity_J_per_K_mol_atoms": {"50 K": 2.5, "100 K": 8.0, "200 K": 16.6, "298 K": 20.4, "600 K": 23.7, "1000 K": 24.5}, "isochoric_specific_heat_at_298_K_J_per_g_K": 0.705, "mean_on_site_force_constant_N_per_m": {"Al": 180, "P": 199}, "rms_displacement_along_one_axis_at_298_K_Å": {"Al": 0.083, "P": 0.079}, "rms_displacement_along_one_axis_at_0_K_Å": {"Al": 0.051, "P": 0.048}}, "measured": ["The measured heat capacity is 21.07 J/(K·mol of atoms), at 300 K (quoted by Adachi, Properties of Semiconductor Alloys, 2009).", "A measured heat capacity is at constant pressure, and so tends to lie above one at constant volume. It also includes any share of the spins and of the conduction electrons.", "Measured: Debye temperature 687 K (300 K).", "Measured: heat capacity 42 J/(mol K) (zincblende, 298.15 K).", "Measured: heat capacity 42.2 J/(mol K), or 21.1 J/(K·mol of atoms) (zincblende).", "Measured: heat capacity 42 J/(mol K) (298 K).", "Measured: standard entropy 47 J/(mol K) (zinc blende, 298 K).", "Measured: standard entropy 11.3 cal/(mol K) (298 K).", "Measured: standard entropy 47.3 J/(mol K) (zincblende, 298.15 K).", "Measured: zone-centre LO phonon 501 cm⁻¹ (zincblende).", "Measured: zone-centre LO phonon 62.1 meV (zincblende).", "Measured: zone-centre LO phonon 61.9 meV.", "Measured: zone-centre TO phonon 54.5 meV (zincblende).", "Measured: zone-centre TO phonon 440.3 cm⁻¹."], "structure": {"cell": {"a": 5.479}, "sites": [["Al", "4a", 0, 0, 0], ["P", "4c", 0.25, 0.25, 0.25]], "relaxed_in": "r²SCAN", "starting_structure": "a measured one from the Crystallography Open Database"}, "ground_state": {"method": "r²SCAN", "program": "dft", "energy_above_hull_meV_per_atom": 0, "magnetic_order": "none"}, "notes_on_the_results": {"notes": ["The zone's boundary is listed only where a wave doubles the cell. The softest mode there has 52% of its kinetic energy on P and 48% on Al, and moves the atoms mostly across the wavevector.", "The spectrum has no gap wider than 6 cm⁻¹."]}, "run_times": {"this_property": ["r²SCAN single point, 16 runs: from 1 s (2 atoms, 8×8×8 k-mesh) to 21 s (8 atoms, 128 k-points) on 4 vCPUs, summing to 3.5 min.", "r²SCAN single point, 28 runs (16 atoms, 64 k-points): 5 to 19 s each on 16 vCPUs, summing to 3.5 min.", "r²SCAN DFPT permittivity and Born charges with their ground state (2 atoms, 6×6×6 k-mesh, 6×6×6 k-mesh for the field's response in a reduced basis): 8 s on 4 vCPUs (Intel Xeon 6975P-C).", "phonopy, phonon spectrum and thermal properties from given force constants (2 atoms): 4 s on 4 vCPUs (AMD EPYC).", "phonopy, phonon density of states from given force constants (2 atoms): 4 s on 4 vCPUs (AMD EPYC).", "phonopy, phonon dispersion from given force constants (2 atoms): 4 s on 4 vCPUs (AMD EPYC).", "Together these used 72 vCPU-minutes."]}}